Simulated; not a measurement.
{"formula": "C19H15BrN2O", "space_group": "P-1", "property": "band gap", "method": {"name": "HSE06, without phonons or spin–orbit coupling, but for the values that name the coupling", "program": "dft", "known_error": ""}, "notes": ["HSE06's band edges were sought on its k-mesh, at points where the ground state's bands lie at or near their edges, and where its own levels pointed to a narrower gap. So a place that symmetry doesn't fix is usually taken from those bands, and is only rough.", "Coordinates of k are in the reciprocal axes of the conventional cell."], "structure": {"cell": {"a": 8.498, "b": 8.918, "c": 10.985, "alpha": 68.74, "beta": 86.05, "gamma": 80.13}, "sites": [["C", "2i", 0.0146, 0.1819, 0.397], ["C", "2i", 0.0146, 0.2197, 0.1309], ["C", "2i", 0.016, 0.2429, 0.9919], ["C", "2i", 0.1289, 0.778, 0.7978], ["C", "2i", 0.1358, 0.7082, 0.0813], ["C", "2i", 0.1275, 0.7969, 0.6677], ["C", "2i", 0.1254, 0.3943, 0.7092], ["C", "2i", 0.1677, 0.7967, 0.1566], ["C", "2i", 0.1575, 0.1755, 0.3293], ["C", "2i", 0.1603, 0.1909, 0.1982], ["C", "2i", 0.1795, 0.4318, 0.5814], ["C", "2i", 0.1883, 0.2485, 0.8067], ["C", "2i", 0.2472, 0.5751, 0.0778], ["C", "2i", 0.2948, 0.3206, 0.5492], ["C", "2i", 0.3093, 0.754, 0.2254], ["C", "2i", 0.3064, 0.1359, 0.7747], ["C", "2i", 0.3556, 0.1737, 0.6439], ["C", "2i", 0.3877, 0.5307, 0.1488], ["C", "2i", 0.4197, 0.6202, 0.2223], ["H", "2i", 0.0144, 0.1698, 0.4988], ["H", "2i", 0.0374, 0.4807, 0.7359], ["H", "2i", 0.0809, 0.8991, 0.1609], ["H", "2i", 0.1336, 0.547, 0.5072], ["H", "2i", 0.2404, 0.7658, 0.8448], ["H", "2i", 0.2232, 0.5045, 0.0209], ["H", "2i", 0.2699, 0.1563, 0.3776], ["H", "2i", 0.2713, 0.187, 0.0449], ["H", "2i", 0.3334, 0.8239, 0.2827], ["H", "2i", 0.3374, 0.3506, 0.4492], ["H", "2i", 0.3417, 0.9755, 0.9626], ["H", "2i", 0.4436, 0.0854, 0.6193], ["H", "2i", 0.4761, 0.9347, 0.8507], ["H", "2i", 0.4713, 0.4247, 0.1474], ["H", "2i", 0.5291, 0.5856, 0.2779], ["O", "2i", 0.3014, 0.1785, 0.1379], ["N", "2i", 0.155, 0.2143, 0.9395], ["N", "2i", 0.3681, -0.0087, 0.8683], ["Br", "2i", 0.3252, 0.7887, 0.5765]], "relaxed_in": "r²SCAN+rVV10", "starting_structure": "a measured one from the Crystallography Open Database"}, "values": {"band_gap_eV": 2.49, "gap_type": "indirect", "valence_top_at": "zone-boundary point k = (0.5, 0.5, 0)", "conduction_bottom_at": "zone-boundary point k = (0.5, 0.5, 0.5)", "least_direct_gap_eV": 2.57, "least_direct_gap_at": "near k = (0.41, 0.49, 0.35)", "band_gap_with_spin_orbit_eV": 2.49}, "ground_state": {"method": "r²SCAN+rVV10", "program": "dft", "energy_above_hull_meV_per_atom": 228, "band_gap_eV": 1.8, "magnetic_order": "none"}, "notes_on_the_results": {"notes": ["Spin–orbit coupling doesn't change the gap in r²SCAN on this structure, and so is taken not to change HSE06's.", "The remaining notes are on the crystal's structure and ground state.", "Its volume ends 6% smaller than in the measured structure from which it began. The calculation leaves out thermal and zero-point expansion."]}, "run_times": {"this_property": ["HSE06 single point with band energies (76 atoms, 12 k-points, bands at 8 k-points): 42 s on 32 vCPUs (AMD EPYC).", "r²SCAN single point, 2 runs (76 atoms): 15 s (18 k-points) and 46 s (72 k-points) on 16 vCPUs.", "r²SCAN single point with band energies, 3 runs (76 atoms, 18 k-points): from 24 s (bands at 30 k-points) to 45 s (bands at 70 k-points) on 16 vCPUs, summing to 97 s.", "r²SCAN+SOC single point with band energies (76 atoms, 18 k-points, with a search for the band edges over many further k-points): 39 s on 16 vCPUs (AMD EPYC).", "Together these used 75 vCPU-minutes.", "Of these, the runs added for a study of the band edges with spin–orbit coupling (methods run: r²SCAN, r²SCAN+SOC) used 53 vCPU-minutes.", "A calculation may also rest on runs that weren't added for it."]}}